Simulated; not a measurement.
{"formula": "CsFe2F6", "space_group": "Pnma", "property": "relaxed structure and formation energy", "method": {"name": "r²SCAN+U (U = 2.5 eV on Fe)", "program": "dft", "known_error": "On oxides and halides with a U in our tests, it missed measured formation enthalpies by 0.03 eV per atom and volumes by 1% on average. Its competing phases and elements may have used any of our builds. Put on one zero, their energies agreed within 0.13 meV per atom in nine of ten, but about one magnetic run in fifty ended in another state."}, "notes": ["A learned potential took the relaxation's first steps, and DFT finished it. No distortion of lower symmetry was looked for, except any that an order of spins or orbitals brings, so the crystal may be unstable against one.", "The hull is built from a list of measured and predicted phases of these elements, in the same method. Most of those were relaxed by a learned potential and then loosely by DFT, which in a few left the potential's cell as it was.", "The energies of the metals with a U, and of O₂, F₂ and Cl₂, each have a shift that is fitted to measured formation enthalpies.", "In our tests on fluorides of Cr and Co, the method favoured the metal's higher valence by about 0.2 eV per metal atom, which bears on the energy above the hull.", "A label such as Fe1 counts that element's sites, in the structure's order.", "The formation energy is relative to bcc Cs, Fe's fitted energy and F₂'s fitted energy.", "In our tests on five chlorides and bromides, the gap in r²SCAN with a U was up to 1.5 eV too narrow. We have tested no fluoride, whose gap may be several eV too narrow.", "r²SCAN+U can choose the wrong magnetic order, or give one to a crystal that really has none."], "caution": "Some of these results are doubtful; see the notes after them.", "structure": {"cell": {"a": 7.196, "b": 7.512, "c": 10.401}, "sites": [["Cs", "4c", 0.0132, 0.25, 0.373], ["Fe", "4a", 0, 0, 0], ["Fe", "4c", 0.2161, 0.25, 0.7355], ["F", "4c", 0.0497, 0.25, 0.0438], ["F", "4c", 0.4538, 0.25, 0.8303], ["F", "8d", 0.142, 0.0213, 0.8442], ["F", "8d", 0.2244, 0.5611, 0.0911]], "relaxed_in": "r²SCAN+U (U = 2.5 eV on Fe)", "before_relaxation": {"source": "a measured one from the Crystallography Open Database", "space_group": "Pnma", "cell": {"a": 7.244, "b": 7.482, "c": 10.424}, "sites": [["Cs", "4c", 0.0117, 0.25, 0.3739], ["Fe", "4a", 0, 0, 0], ["Fe", "4c", 0.221, 0.25, 0.7386], ["F", "4c", 0.0399, 0.25, 0.0498], ["F", "4c", 0.4617, 0.25, 0.8223], ["F", "8d", 0.15, 0.027, 0.8515], ["F", "8d", 0.2184, 0.5587, 0.0954]]}}, "values": {"formation_energy_eV_per_atom": -2.766, "energy_above_hull_meV_per_atom": 0, "band_gap_eV": 0.83, "gap_is_direct": true, "least_direct_gap_eV": 0.83, "density_g_per_cm3": 4.24, "volume_Å3_per_atom": 15.62, "magnetic_order": "antiferromagnetic", "kind_of_order_is_decided_in_this_method": true, "net_moment_μB_per_formula_unit": 0.0, "dimensions_of_bonding": 3, "is_polar": false, "nearest_neighbours_Å": {"Fe–F": 1.92, "Cs–F": 3.12}, "neighbours": {"Cs": "11 F at 3.12 to 3.45 Å [2 more F at 3.79 Å]", "Fe1": "6 F (2 at 1.92, 2 at 1.93 and 2 at 1.97 Å) [FeF₆ octahedron]", "Fe2": "6 F at 1.97 to 2.12 Å [FeF₆ octahedron, angles 83 to 108°]", "F1, F3 and F4": "2 Fe at 1.92 to 2.12 Å (130 to 146° apart) and 2 Cs at 3.15 to 3.45 Å", "F2": "2 Fe at 1.97 and 2.01 Å (130° apart) and 1 Cs at 3.12 Å"}, "shortest_distances_of_other_pairs_Å": {"Fe–Fe": 3.61}, "lowest_mixture_of_other_formulas": [{"formula": "CsFeF4", "space_group": "P4/nmm", "share_of_atoms": 0.667, "formation_energy_eV_per_atom": -2.847, "structure_is_from": "the Materials Project"}, {"formula": "FeF2", "space_group": "P4_2/mnm", "share_of_atoms": 0.333, "formation_energy_eV_per_atom": -2.537, "structure_is_from": "the Materials Project"}], "energy_above_that_mixture_meV_per_atom": -23}, "measured": ["Measured at 298 K: a = 7.244 Å, b = 7.482 Å and c = 10.424 Å (Molokeev et al., Journal of Solid State Chemistry, 2013; COD 1529267). The relaxed volume is 0.5% smaller. In the measured cell, the relaxed fractional coordinates put every atom within 0.11 Å of its measured place.", "Measured: volume 15.69 Å³/atom (298 K, diffraction)."], "notes_on_the_results": {"notes": ["Through its 6 F, each Fe shares corners with 6 Fe (Fe–F–Fe 130 to 146°). That count leaves out Cs.", "Another structure of this formula, one built by analogy with a form of CsNi₂F₆, in space group Imma, lies 5 meV per atom above the crystal, which counts as a tie, and its volume is about 4% larger.", "The relaxed crystal is itself among the listed phases, one from the Materials Project, and the Materials Project or the COD lists a sample in its space group.", "Occupations of the d shells' natural orbitals, out of 1 for each spin, with U = 2.5 eV on Fe: Fe1, majority 0.99 × 5 and minority 0.22, 0.19, 0.09, 0.08, 0.07; Fe2, majority 1.00 × 3, 0.99 × 2 and minority 0.98, 0.10, 0.06, 0.03 × 2.", "The electrons with a U may settle in several states, and this is the lowest that a search found in this cell.", "The band gap is direct, at the zone-boundary point k = (0, 0.5, 0.5). Here k is in the reciprocal axes of the conventional cell."]}, "run_times": {"relaxation_and_ground_state": ["The learned potential PET-OMat, first guess at the structure, which DFT may not use (36 atoms): 11 s on 4 vCPUs (AMD EPYC).", "r²SCAN+U single point, 47 runs (spin-polarised): from 16 s (36 atoms, 12 k-points, light settings) to 2.2 min (36 atoms, 72 k-points) on 16 vCPUs, summing to 32 min.", "r²SCAN+U single point (36 atoms, 36 k-points, light settings): 32 s on 4 vCPUs (AMD EPYC).", "r²SCAN+U search for the lowest filling of the orbitals, 2 runs (36 atoms, 4 k-points, spin-polarised, light settings): 67 s to 7.8 min each on 4 vCPUs (AMD EPYC).", "r²SCAN+U relaxation, 4 runs (36 atoms, 36 k-points, spin-polarised): from 74 s (8 steps) to 2.2 min (7 steps) on 16 vCPUs (AMD EPYC), summing to 7.2 min.", "r²SCAN+U single point with band energies, 2 runs (36 atoms, 72 k-points, spin-polarised): 84 s (bands at 36 k-points) and 2.2 min (bands at 97 k-points) on 16 vCPUs (AMD EPYC).", "Together these used 12 vCPU-hours."]}}